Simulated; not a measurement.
{"formula": "BaSr3Co4O12", "space_group": "P1", "property": "a calculation that gave no result", "of": {"calculation": "a slab", "settings": {"faces": 3, "most_electrons": 3000, "hybrid_electrons": 1650, "states": true, "thickness": 12, "hybrid": true}, "face": "(0 1 0)", "cut": "1 of 2"}, "method": {"name": "a slab, for the crystal as relaxed in r²SCAN+U (U = 2.3 eV on Co)", "program": "dft"}, "notes": ["The remaining notes are on the crystal's structure and ground state.", "In our tests on oxides, the gap in r²SCAN with a U missed measured ones by 0.5 eV on average, and was about as often too wide as too narrow.", "r²SCAN+U can choose the wrong magnetic order, or give one to a crystal that really has none.", "With a U, an order of the d orbitals can distort a crystal far more than it really does."], "caution": "Some of these results are doubtful; see the notes after them.", "structure": {"cell": {"a": 4.857, "b": 5.493, "c": 9.395, "alpha": 90.08, "beta": 90.67, "gamma": 90.04}, "sites": [["Ba", "1a", 0, 0, 0], ["Sr", "1a", 0.012, 0.5001, 0.5017], ["Sr", "1a", 0.5037, 0.4987, 0.1692], ["Sr", "1a", 0.5166, 0.9993, 0.6674], ["Co", "1a", 0.1764, 0.4996, 0.8305], ["Co", "1a", 0.3529, 0.9996, 0.3406], ["Co", "1a", 0.6764, 0.4997, 0.8301], ["Co", "1a", 0.8534, 0.9999, 0.3404], ["O", "1a", 0.0954, 0.2273, 0.2662], ["O", "1a", 0.1058, 0.7722, 0.2661], ["O", "1a", 0.1191, 0, 0.4922], ["O", "1a", 0.4083, 0.4997, 0.6797], ["O", "1a", 0.4327, 0.7234, 0.908], ["O", "1a", 0.4354, 0.2757, 0.9077], ["O", "1a", 0.5892, 0.0004, 0.1886], ["O", "1a", 0.6084, 0.2252, 0.4153], ["O", "1a", 0.6175, 0.7742, 0.4149], ["O", "1a", 0.9144, 0.7223, 0.752], ["O", "1a", 0.9173, 0.2769, 0.7519], ["O", "1a", 0.9367, 0.5, 0.9827]], "relaxed_in": "r²SCAN+U (U = 2.3 eV on Co)", "starting_structure": "a calculated one from the Alexandria database"}, "ground_state": {"method": "r²SCAN+U", "program": "dft", "energy_above_hull_meV_per_atom": 8, "magnetic_order": "antiferromagnetic", "kind_of_order_is_decided_in_this_method": false}, "notes_on_the_results": {"notes": ["Those differ slightly, which adds to the error of any difference between the runs, and can by itself fail a check.", "The slab of (0 1 0) gave no values. A run needed more time or memory than it was given.", "The remaining notes are on the crystal's structure and ground state.", "The crystal's structure is within 0.1 Å of space group Pm.", "The crystal's relaxation began in space group Pm with 20 atoms in the primitive cell, and didn't keep that symmetry.", "The magnetic order is undecided, since the lowest states are too close to rank with confidence."]}, "run_times": {"this_calculation": ["The learned potential PET-OMat, first guess at the structure, which DFT may not use (40 atoms): 12 s on 4 vCPUs (Intel Xeon).", "The learned potential PET-OMat, screening and relaxations of candidate slabs, 5 runs: from 76 s (at most 96 atoms, 1 face) to 6.2 min (at most 200 atoms, 8 faces) on 16 vCPUs, summing to 16 min.", "r²SCAN+U single point, 13 runs (spin-polarised): from 36 s (40 atoms, 30 k-points) to 5.0 min (120 atoms, 10 k-points, cell with vacuum) on 16 vCPUs, summing to 33 min.", "r²SCAN+U relaxation in a fixed cell, 6 runs (spin-polarised): from 1.7 min (40 atoms, 30 k-points, 6 steps) to 11 min (120 atoms, 8 k-points, cell with vacuum, 7 steps) on 16 vCPUs (AMD EPYC), summing to 32 min.", "r²SCAN+U single point with band energies, 3 runs (spin-polarised): from 26 s (40 atoms, 20 k-points, bands at 1 k-point) to 9.8 min (120 atoms, 10 k-points, bands at 22 k-points, cell with vacuum) on 16 vCPUs (AMD EPYC), summing to 19 min.", "HSE06 single point with band energies (40 atoms, 20 k-points, bands at 5 k-points, spin-polarised): 2.2 min on 32 vCPUs (AMD EPYC).", "HSE06 single point, with its SCF unconverged, 4 runs (80 atoms, 6 k-points, spin-polarised, cell with vacuum): 22 to 31 min each on 32 vCPUs (Intel Xeon), summing to 1.7 h.", "r²SCAN+U single point, with its SCF unconverged, 5 runs (120 atoms, spin-polarised, cell with vacuum): from 60 min (10 k-points) to 6.9 h (36 k-points) on 32 vCPUs, summing to 14 h.", "r²SCAN+U single point, out of memory, 2 runs (120 atoms, spin-polarised, cell with vacuum): 18 s (10 k-points) and 43 s (36 k-points) on 32 vCPUs (Intel Xeon).", "r²SCAN+U single point (120 atoms, 10 k-points, spin-polarised, cell with vacuum): 4.4 h on 32 vCPUs (Intel Xeon).", "Together these used 661 vCPU-hours."]}}